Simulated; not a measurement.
{"formula": "Sr4GeP4", "space_group": "P4_2/nmc", "property": "relaxed structure and formation energy", "method": {"name": "r²SCAN+rVV10", "program": "dft", "known_error": "On compounds with a large volume per atom in our tests, it missed measured formation enthalpies by 0.06 eV per atom and volumes by 1.7% on average. Its competing phases and elements may have used one too. Put on one zero, their energies agreed within 0.13 meV per atom in nine of ten, but about one magnetic run in fifty ended in another state."}, "notes": ["A learned potential took the relaxation's first steps, and DFT finished it. No distortion of lower symmetry was looked for, except any that an order of spins or orbitals brings, so the crystal may be unstable against one.", "The hull is built from a list of measured and predicted phases of these elements, in the same method. Most of those were relaxed by a learned potential and then loosely by DFT, which in a few left the potential's cell as it was."], "caution": "Some of these results are doubtful; see the notes after them.", "values": {"formation_energy_eV_per_atom": -1.133, "energy_above_hull_meV_per_atom": 31, "cohesive_energy_eV_per_atom": 4.02, "band_gap_eV": 0.55, "gap_is_direct": true, "least_direct_gap_eV": 0.55, "density_g_per_cm3": 3.73, "volume_Å3_per_atom": 27.03, "magnetic_order": "none", "dimensions_of_bonding": 3, "is_polar": false, "nearest_neighbours_Å": {"Ge–P": 2.36, "Sr–P": 3.09}, "neighbours": {"Sr": "6 P at 3.09 to 3.36 Å and 1 Ge at 3.10 Å [SrP₆ octahedron, angles 72 to 99°]", "Ge": "4 P at 2.36 Å [GeP₄ tetrahedron]", "P": "1 Ge at 2.36 Å and 6 Sr at 3.09 to 3.36 Å"}, "lowest_mixture_of_other_formulas": [{"formula": "Sr5P4", "space_group": "Cmce", "share_of_atoms": 0.5, "formation_energy_eV_per_atom": -1.302, "structure_is_by_analogy": true}, {"formula": "Sr3Ge2P4", "space_group": "P2_1/c", "share_of_atoms": 0.5, "formation_energy_eV_per_atom": -0.96, "structure_is_from": "the Materials Project"}], "energy_above_that_mixture_meV_per_atom": -2}, "structure": {"origin_choice": 2, "cell": {"a": 8.714, "c": 6.407}, "sites": [["Sr", "8g", 0.25, 0.0186, 0.5679], ["Ge", "2a", 0.75, 0.25, 0.75], ["P", "8g", 0.25, 0.5235, 0.0468]], "relaxed_in": "r²SCAN+rVV10", "before_relaxation": {"source": "a calculated one from the Alexandria database", "space_group": "P4_2/nmc", "origin_choice": 2, "cell": {"a": 8.767, "c": 6.472}, "sites": [["Sr", "8g", 0.25, 0.0183, 0.569], ["Ge", "2a", 0.75, 0.25, 0.75], ["P", "8g", 0.25, 0.5232, 0.0457]]}}, "notes_on_the_results": {"notes": ["With a gap as narrow as this crystal's, r²SCAN+rVV10 can put the wrong valley lowest, as it does in Ge.", "Through its 6 P, Sr shares a face with 1 Ge, edges with 12 Sr, and corners with 6 Sr (Sr–P–Sr 165 to 167°) and 3 Ge. Through its 4 P, Ge shares faces with 4 Sr, and corners with 12 Sr.", "The formation energy is relative to fcc Sr (ferromagnetic in r²SCAN+rVV10, unlike the real metal; the moments lower that metal by about 8 meV per Sr atom), diamond Ge and black P (measured enthalpies usually start from red P or else from white P, which lies higher).", "The crystal lies 31 meV per atom above another structure of this formula, one from the Materials Project in space group P-43n. That structure has a formation energy of −1.164 eV per atom and 27.0 Å³ per atom, and is listed with 72 atoms in its primitive cell. On its own mesh of k-points, that structure's gap is 1.3 eV in r²SCAN+rVV10. The Materials Project or the COD lists a sample in that space group.", "No moments survive from a start with parallel spins.", "The band gap is direct, at Γ.", "At its size, the gap in r²SCAN+rVV10 is typically 20 to 40% too narrow, by our tests, and can be under half the real one."]}, "run_times": {"relaxation_and_ground_state": ["The learned potential PET-MAD, first guess at the structure, which DFT may not use (18 atoms): 17 s on 4 vCPUs (AMD EPYC).", "r²SCAN+rVV10 single point, 2 runs (18 atoms): 18 s (72 k-points) and 24 s (24 k-points, spin-polarised) on 4 vCPUs (AMD EPYC).", "r²SCAN+rVV10 relaxation (18 atoms, 54 k-points, 5 steps): 12 s on 16 vCPUs (AMD EPYC).", "r²SCAN+rVV10 single point with band energies (18 atoms, 54 k-points, bands at 54 k-points): 14 s on 16 vCPUs (AMD EPYC).", "r²SCAN+rVV10 single point with band energies (18 atoms, 54 k-points, bands at 3 k-points): 18 s on 4 vCPUs (AMD EPYC).", "Together these used 12 vCPU-minutes."]}}